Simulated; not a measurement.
{"reaction": "[La(OEt)3]2 → 2 La(OEt)3", "what": "Splitting the dimer of triethoxolanthanum, in the gas", "ligands": {"OEt": "ethoxo"}, "about": "Each species is calculated as one uncharged molecule in vacuum, in its lowest form found, whatever its form in a real solid, liquid or vapour. Molecules are chosen to fill series, and some have never been made.", "series": ["Splitting the dimer of M(OEt)3, in the gas", "Splitting the dimer of LaZ3, in the gas"], "method": {"program": "The DFT code, in Gaussian basis sets, with all electrons and scalar relativity (X2C).", "structures": "Shapes, conformers and spins were searched with the learned potential OrbMol-v2. The lowest few of each spin were then relaxed in PBE0-D3(BJ), which also gave the harmonic vibrations. That used x2c-TZVPPall on C and H, and the energies' basis on other atoms.", "energies": "Single points on those structures, each with a search for lower electronic states, in x2c-TZVPPall (quadruple zeta from K on) with added diffuse functions, and with no counterpoise correction. Open shells are unrestricted, and so is a singlet where that lowers it. Each species has the spin that is lowest in ωB97M-V, which is the main method. ωB97M(2) is a double hybrid.", "thermal_terms": "An ideal gas at 1 bar, of rigid rotors with PBE0-D3(BJ)'s unscaled harmonic vibrations. The entropy of modes under about 100 cm⁻¹ is damped by Grimme's formula. Only one conformer counts, so entropies and free energies of floppy molecules are rough. All the methods share these terms, and the spin–orbit shift.", "charges_and_bond_orders": "Intrinsic charges and spin populations come from the DFT code's own form of intrinsic atomic orbitals, and bond orders are Wiberg–Mayer indices in similar orbitals.", "spin_orbit_coupling": "Its shift is that of self-consistent two-component PBE0, in a triple-zeta basis with spin–orbit core potentials on heavy atoms. A light degenerate radical has its first-order lowering instead, and a free F, Cl or Br atom has its hydride's shift plus that lowering (an atom's from the DFT code's built-in PBE atom)."}, "check_against_measurements": "This reaction counts as unchecked, as the check had too few cases like it. On 20 measured enthalpies of splitting dimers (halides of Li, Na, K, Al, Ga, In, Sn and Fe, and Al2Me6), ωB97M-V is off by a mean of 5 kJ/mol (3.1%), and passes the marks that were set beforehand.", "check_of_the_search": "Of 139 random reactions that were searched again, with 2.5 times the effort and other random starts, 0 of 263 species and 2 of 32 saddles came out over 4 kJ/mol lower. The largest fall in a barrier was 41 kJ/mol (13%). The reaction enthalpies moved by a mean of 0.1 kJ/mol (0.04%). That leaves out 1 whose repeat hadn't ended.", "products_less_reactants": {"enthalpy_at_298_K_kJ_per_mol": {"ωB97M-V": 224.7, "PBE0-D3(BJ)": 209.8, "r²SCAN-D4": 204.8, "ωB97M(2)": 229.6}, "agreement": "The 4 values agree on its sign. They span 25 kJ/mol, or 11% of ωB97M-V's.", "its_parts_kJ_per_mol": {"ωB97M-V electronic energy": 229.9, "spin–orbit shift": -0.4, "PBE0-D3(BJ) zero-point energy": -3.6, "heating to 298 K": -1.2}, "PBE0-D3(BJ)_entropy_at_298_K_J_per_mol_K": 245, "ωB97M-V_Gibbs_energy_at_1_bar_kJ_per_mol": {"298 K": 152, "500 K": 100, "700 K": 49}, "D3(BJ)_dispersion's_part_of_PBE0's_value_kJ_per_mol": 26.9}, "ceilings_on_the_rate": {"method": "A rough ceiling, as no path was searched: the equilibrium constant, times the rate at which the two products would rejoin if every collision of hard spheres 5 Å across did so, and at most kT/h. A barrier to rejoining, a change of spin or the need to line up makes the real rate lower, perhaps by powers of ten. It's the forward rate alone, in the high-pressure limit, so a small molecule at a reactor's pressure can be far slower, and a surface far faster. The rates aren't checked against measurements, and an error of 10 kJ/mol changes one 8-fold at 300 °C. The methods share their entropies, whose error can be tenfold too, and isn't in the spread.", "200 °C": {"log10_of_the_rate_per_s": {"ωB97M-V": -2.6, "PBE0-D3(BJ)": -0.9, "r²SCAN-D4": -0.4, "ωB97M(2)": -3.1}, "spread_across_methods_in_powers_of_ten": 2.7, "in_ωB97M-V": {"set_by": "the products' parting", "ΔH_kJ_per_mol": 222, "log10_of_the_prefactor_of_exp(−ΔH/RT)_per_s": 21.9}}, "300 °C": {"log10_of_the_rate_per_s": {"ωB97M-V": 1.8, "PBE0-D3(BJ)": 3.1, "r²SCAN-D4": 3.6, "ωB97M(2)": 1.3}, "spread_across_methods_in_powers_of_ten": 2.3, "in_ωB97M-V": {"set_by": "the products' parting", "ΔH_kJ_per_mol": 220, "log10_of_the_prefactor_of_exp(−ΔH/RT)_per_s": 21.9}}, "400 °C": {"log10_of_the_rate_per_s": {"ωB97M-V": 4.8, "PBE0-D3(BJ)": 6.0, "r²SCAN-D4": 6.4, "ωB97M(2)": 4.5}, "spread_across_methods_in_powers_of_ten": 1.9, "in_ωB97M-V": {"set_by": "the products' parting", "ΔH_kJ_per_mol": 219, "log10_of_the_prefactor_of_exp(−ΔH/RT)_per_s": 21.8}}}, "species": [{"species": "[La(OEt)3]2", "name": "triethoxolanthanum dimer", "formula": "C12H30La2O6", "spin": "singlet", "starts_relaxed": {"by the learned potential": 96, "by DFT, until clearly higher": 4}, "in_PBE0-D3(BJ)": {"bonds_to_the_centre": [{"ligand": "OEt", "count": 4, "distances_Å": {"La–O": 2.153}, "bond_order": 0.97, "relaxed_force_constant_N_per_m": 225, "ligand's_intrinsic_charge_e": -0.42}, {"ligand": "OEt", "count": 2, "binds": "bridging", "distances_Å": {"La–O": [2.403, 2.426]}, "sum_of_those_bonds'_orders": 0.94, "ligand's_intrinsic_charge_e": -0.41}], "angles_degrees": {"O–La–O": [75, 113, 116, 117]}, "distance_between_the_centres_Å": 3.836, "bond_order_between_the_centres": 0.0, "centre's_charge_e": {"intrinsic": 1.26, "Bader": 2.2}, "dipole_moment_D": 0.01, "highest_filled_level_eV": -6.99, "orbital_gap_eV": 6.35, "zero_point_energy_kJ_per_mol": 1092.5, "entropy_at_298_K_J_per_mol_K": 875, "strongest_harmonic_infrared_bands_[cm⁻¹,km/mol]": [[473, 399], [1170, 1201], [1188, 579], [2971, 542], [3115, 391]], "atoms_Å": "La 0.000 0.000 0.000; C 2.222 3.591 0.694; C 1.099 3.349 -0.296; O 0.654 2.034 -0.262; H 1.886 3.383 1.712; H 2.567 4.628 0.653; H 3.072 2.940 0.473; H 1.450 3.601 -1.308; H 0.269 4.036 -0.075; C -1.870 -0.727 3.783; C -2.520 -0.488 2.434; O -1.578 -0.341 1.425; H -2.623 -0.845 4.567; H -1.259 -1.633 3.757; H -1.226 0.113 4.052; H -3.191 -1.328 2.204; H -3.155 0.409 2.494; C -0.414 -2.500 -4.089; C -0.870 -1.412 -3.133; O -0.059 -1.349 -1.988; H -0.463 -3.488 -3.618; H -1.051 -2.540 -4.975; H 0.608 -2.314 -4.440; H -1.913 -1.605 -2.847; H -0.858 -0.448 -3.659; La 1.796 -2.897 -1.761; C -0.367 -6.515 -2.498; C 0.735 -6.259 -1.488; O 1.160 -4.938 -1.511; H -0.017 -6.297 -3.510; H -0.696 -7.557 -2.467; H -1.231 -5.879 -2.290; H 0.370 -6.520 -0.484; H 1.578 -6.933 -1.697; C 3.660 -2.077 -5.529; C 4.311 -2.360 -4.189; O 3.370 -2.532 -3.183; H 4.411 -1.938 -6.310; H 3.053 -1.170 -5.474; H 3.011 -2.906 -5.823; H 4.986 -1.531 -3.934; H 4.940 -3.258 -4.277; C 2.206 -0.407 2.333; C 2.656 -1.500 1.380; O 1.848 -1.556 0.232; H 2.265 0.580 1.860; H 2.840 -0.371 3.221; H 1.181 -0.583 2.681; H 3.701 -1.317 1.098; H 2.632 -2.463 1.907"}}, {"species": "La(OEt)3", "name": "triethoxolanthanum", "formula": "C6H15LaO3", "spin": "singlet", "starts_relaxed": {"by the learned potential": 56, "by DFT, until clearly higher": 3}, "in_PBE0-D3(BJ)": {"bonds_to_the_centre": [{"ligand": "OEt", "count": 3, "distances_Å": {"La–O": 2.143}, "bond_order": 1.0, "relaxed_force_constant_N_per_m": 229, "ligand's_intrinsic_charge_e": -0.41}], "angles_degrees": {"O–La–O": [111, 113]}, "centre's_charge_e": {"intrinsic": 1.24, "Bader": 2.15}, "dipole_moment_D": 2.75, "highest_filled_level_eV": -6.98, "orbital_gap_eV": 5.83, "zero_point_energy_kJ_per_mol": 544.5, "entropy_at_298_K_J_per_mol_K": 560, "strongest_harmonic_infrared_bands_[cm⁻¹,km/mol]": [[354, 222], [920, 146], [1165, 1052], [2974, 397], [3117, 242]], "atoms_Å": "La 0.000 0.000 0.000; C -1.637 0.452 3.796; C -1.375 1.582 2.819; O -0.866 1.114 1.613; H -2.048 0.832 4.735; H -0.711 -0.083 4.020; H -2.348 -0.261 3.373; H -2.310 2.132 2.641; H -0.674 2.298 3.271; C -2.149 -3.336 1.381; C -1.281 -3.270 0.140; O -0.801 -1.986 -0.090; H -3.006 -2.666 1.283; H -2.521 -4.350 1.547; H -1.580 -3.030 2.262; H -1.862 -3.611 -0.729; H -0.442 -3.973 0.245; C 3.835 -1.119 1.238; C 3.513 -0.062 0.200; O 2.145 0.051 -0.018; H 4.913 -1.200 1.396; H 3.460 -2.094 0.919; H 3.368 -0.870 2.194; H 4.022 -0.314 -0.742; H 3.924 0.904 0.527"}}], "notes_on_the_results": {"remarks": ["The dimer is bridged by 2 OEt."]}, "run_times": ["search over shapes, conformers and spins, with the learned potential OrbMol-v2, 2 runs (25 to 50 atoms): 206 to 1,868 s each on 4 vCPUs (AMD EPYC).", "PBE0-D3(BJ) relaxations and vibrations, in the DFT code (50 atoms): 1,655 s on 32 vCPUs (Intel Xeon).", "single points in four functionals, with PBE0's charges and bond orders, in the DFT code (50 atoms): 748 s on 32 vCPUs (Intel Xeon).", "PBE0-D3(BJ) relaxations and vibrations, in the DFT code (25 atoms): 814 s on 16 vCPUs (AMD EPYC).", "single points in four functionals, with PBE0's charges and bond orders, in the DFT code (25 atoms): 167 s on 16 vCPUs (AMD EPYC).", "PBE0 single points without and with spin–orbit coupling, in the DFT code (50 atoms): 83 s on 16 vCPUs (AMD EPYC).", "PBE0 single points without and with spin–orbit coupling, in the DFT code (25 atoms): 26 s on 8 vCPUs (AMD EPYC)."]}